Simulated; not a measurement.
{"material": "amorphous SiO₂/largely crystalline HfO₂ with an oxide layer of 50% C and 50% Sr", "family": "dipole layers between amorphous silica and largely crystalline hafnia", "design": {"dopant": "C", "codopant": "Sr", "share": 50}, "added_cations_1e14_per_cm2": {"C": 3.63, "Sr": 3.63}, "method": "Learned potentials made this structure. NEP89 quenched the two films, and PET-MAD relaxed them, and then, with every mass set to 25 u, melted the middle of the stack at 5000 K, held it at 3200 K for 4.5 ps, cooled it to 1400 K in 9 ps and then to 100 K, and relaxed it. r²SCAN at 500 eV (PAW, Γ point, dipole correction) then relaxed it for up to 12 steps, towards 0.12 eV/Å. Atoms tagged 0 stayed where the potentials put them, and those tagged 2 moved as one body. The undoped stacks' and crystalline oxides' values were calculated beforehand in the DFT code, with the same PAW files. A threshold shift is the vacuum step of a blank, which is the same stack with a layer of HfO₂, less this stack's. In trials with C alone, no chain of bonds joined the silica to the hafnia in 12 of 16 cells. The shift of such a cell is that of two separate faces with the oxide between them, and not of a bonded gate stack. About half of the carbon was free CO₂.", "check_against_measurements": "This method missed its check: for six elements, differences between mean shifts were 0.32 V off, where 0.25 was allowed and predicting no change gives 0.44. That supports a large change's direction, and not its size. The other quantities are unchecked. No measured shift was compared for C. Measured with Sr alone, in other stacks: the most negative of five caps of unknown dose (Kirsch et al., Applied Physics Letters, 2008), whose shifts were 0.25 to 0.6 V in size (Sivasubramani et al., VLSI Symposium 2007).", "limits": "There is no silicon channel, gate metal or fixed charge, and the layer was put at the interface by hand. The potentials have no explicit long-range electrostatics. PET-MAD's energies favour large dipoles more than r²SCAN's do, so it probably exaggerates differences between layers. The slab's free faces can set its gap. The melt's height is fixed by an assumed volume for each oxide, which the added thickness mostly repeats.", "note": "This is one small glass. Its step scatters from glass to glass by 0.6 to 1.2 V, depending on the layer, so only the mean of many is a prediction. A state's shares are as the DFT code divides it among the atoms, and another division would give other shares.", "zero_of_the_shifts": "The blank only adds HfO₂ to HfO₂, which should shift nothing, yet its vacuum step lies 0.26 ± 0.05 V from that of the stack with no layer, for an unknown cause. So the zero of these shifts is unsure by about that much, and those from the blank were mostly more negative than the measured ones.", "threshold_shift_of_all_cells_V": {"mean": -0.908, "standard_error": 0.102, "cells": 125, "mean_from_the_stack_with_no_layer": -0.639}, "r2SCAN": {"vacuum_step_hafnia_less_silica_eV": 0.638, "slab_gap_eV": 3.447, "highest_filled_state_shares": {"Si": 0.0, "O": 0.95, "Hf": 0.04, "C": 0.0, "Sr": 0.01}, "lowest_empty_state_shares": {"Si": 0.29, "O": 0.68, "Hf": 0.01, "C": 0.01, "Sr": 0.01}, "threshold_shift_V": -2.166, "largest_force_left_eV_per_angstrom": 1.189, "dopants": {"C": {"effective_coordination_number": 2.46, "oxygen_bond_angstrom": 1.225, "share_of_its_oxygens_on_Si": 0.1, "share_of_its_oxygens_on_Hf": 0.5}, "Sr": {"effective_coordination_number": 4.9, "oxygen_bond_angstrom": 2.529, "share_of_its_oxygens_on_Si": 0.22, "share_of_its_oxygens_on_Hf": 0.72}}, "Si_O_Si_bridges": 46, "oxygens_on_one_Si": 4, "O_O_bonds": 0}, "structure_from_the_learned_potentials": {"cell_angstrom": [10.5, 10.5, 30.0], "elements": "Si O O O O O O O O O Si O Si O O Si Si Si O O O O Si O O O O O Si O O Si O O O Si Si O O O O O O O O Si O Si O O Si Si Si O Si Si Si Si O O Si O O Si O O O Si O O Si O O O Hf Hf Hf O O Hf Hf O O O O Hf O O O Hf O O Hf O O O Hf O O Hf Hf Hf O Hf O O O O Hf O Hf O O O Hf Hf O O O O Hf O Hf O Hf O O O O Hf O O O O O O O Hf O O O O Hf Hf O C O Sr Sr O C C Sr O O O O O C O O O O Sr", "tags": "10111111100010110000100100100100111111000100100010111111100011001100011121121111111122221112121212122121122122222111212221212212122211211121122211111111111111111111", "positions_angstrom": [[6.745, 4.309, 11.852], [1.604, 3.578, 8.783], [9.014, 1.694, 9.669], [0.318, 3.116, 10.926], [7.987, 5.326, 11.976], [8.172, 9.703, 10.0], [7.218, 0.156, 12.264], [5.973, 4.6, 10.423], [5.595, 9.345, 10.643], [5.848, 6.997, 9.146], [1.526, 3.075, 7.25], [8.261, 9.441, 5.519], [8.082, 1.471, 12.701], [1.726, 1.472, 7.185], [9.945, 6.923, 12.118], [0.564, 8.148, 11.988], [8.939, 3.014, 6.165], [4.393, 4.19, 7.192], [9.164, 0.213, 7.642], [5.529, 4.785, 6.134], [4.153, 0.936, 11.018], [5.599, 0.946, 6.347], [9.341, 0.075, 6.024], [0.186, 9.303, 12.975], [7.541, 5.536, 7.703], [2.897, 3.779, 6.586], [4.182, 2.682, 13.208], [0.413, 10.182, 5.762], [8.28, 0.438, 8.962], [1.966, 7.367, 12.395], [4.138, 5.215, 8.425], [7.196, 8.347, 6.151], [1.628, 5.344, 10.838], [7.55, 8.063, 11.953], [0.881, 0.593, 10.047], [10.291, 1.629, 10.639], [1.436, 9.602, 9.624], [4.358, 5.756, 17.116], [1.435, 9.415, 8.002], [3.192, 10.084, 6.114], [8.231, 4.339, 5.462], [9.626, 1.27, 12.081], [5.116, 2.912, 7.888], [6.744, 0.899, 8.677], [8.436, 6.775, 9.858], [7.1, 5.345, 6.144], [7.702, 2.66, 7.189], [7.386, 6.855, 8.647], [2.929, 9.362, 10.198], [7.171, 6.848, 5.463], [1.649, 3.812, 10.351], [4.983, 5.735, 9.727], [3.277, 1.929, 12.026], [7.328, 2.8, 12.115], [4.331, 10.141, 10.003], [8.475, 6.772, 11.472], [7.098, 9.446, 11.194], [1.708, 10.411, 6.746], [7.702, 8.119, 7.68], [9.097, 1.572, 5.373], [4.343, 4.236, 13.65], [5.737, 4.738, 13.035], [4.488, 10.1, 8.343], [6.295, 1.896, 7.486], [0.55, 8.5, 10.388], [1.975, 1.379, 12.778], [5.653, 8.899, 6.169], [4.717, 10.113, 6.734], [10.487, 3.394, 6.676], [2.966, 3.146, 10.976], [2.719, 6.07, 11.797], [4.031, 6.328, 10.894], [4.639, 5.947, 24.627], [1.23, 7.556, 18.779], [8.218, 6.579, 16.691], [6.078, 9.45, 23.1], [0.314, 1.38, 14.074], [6.276, 5.54, 15.994], [0.962, 5.946, 20.948], [7.306, 0.909, 20.471], [2.231, 7.582, 20.448], [4.478, 7.642, 13.94], [6.352, 2.553, 21.045], [9.078, 7.918, 19.228], [2.197, 5.949, 24.575], [0.828, 2.45, 23.095], [9.89, 9.449, 24.626], [4.963, 0.7, 22.809], [4.019, 8.078, 19.741], [5.016, 6.034, 19.16], [0.479, 0.124, 15.476], [10.212, 7.7, 22.812], [5.253, 9.368, 18.787], [4.964, 7.698, 22.813], [1.169, 9.354, 20.959], [10.213, 4.2, 22.811], [8.859, 9.667, 18.327], [2.197, 2.45, 24.568], [8.367, 8.62, 16.714], [8.744, 4.198, 24.204], [6.081, 2.449, 23.105], [7.526, 4.146, 20.158], [9.89, 5.949, 24.626], [7.568, 7.514, 20.554], [6.431, 7.554, 18.729], [4.963, 4.198, 22.812], [2.239, 0.697, 22.613], [0.839, 2.439, 20.975], [0.829, 5.95, 23.1], [2.198, 9.453, 24.573], [3.491, 4.197, 24.201], [7.448, 2.452, 24.582], [7.491, 4.195, 22.62], [8.51, 5.025, 18.236], [2.003, 4.101, 20.432], [10.234, 6.059, 19.018], [7.491, 0.704, 22.62], [0.819, 4.317, 18.865], [7.49, 7.699, 22.619], [4.638, 9.448, 24.624], [3.491, 0.697, 24.198], [8.483, 2.44, 19.643], [6.078, 5.948, 23.102], [6.168, 6.064, 20.932], [3.492, 7.698, 24.202], [7.448, 9.452, 24.573], [6.464, 9.4, 20.899], [2.241, 4.201, 22.614], [7.071, 0.042, 18.553], [8.743, 7.698, 24.202], [9.892, 2.448, 24.624], [10.212, 0.698, 22.808], [6.104, 9.177, 14.536], [9.074, 10.371, 20.39], [4.639, 2.446, 24.627], [3.324, 5.61, 20.098], [10.489, 0.346, 18.304], [0.474, 0.586, 20.282], [7.448, 5.95, 24.575], [3.437, 2.614, 19.939], [8.75, 5.813, 20.594], [2.241, 7.699, 22.618], [0.828, 9.449, 23.099], [8.744, 0.699, 24.203], [10.189, 6.263, 16.908], [6.317, 2.114, 16.52], [2.415, 0.756, 19.235], [1.899, 9.557, 17.173], [8.78, 9.119, 14.412], [7.402, 2.497, 16.664], [5.061, 5.316, 16.162], [5.286, 8.407, 14.245], [9.833, 2.944, 17.45], [8.559, 1.3, 14.212], [3.082, 5.139, 13.105], [4.387, 4.517, 15.28], [5.983, 4.379, 18.95], [8.585, 6.606, 14.817], [3.49, 1.379, 19.619], [4.265, 9.419, 17.211], [5.241, 1.731, 16.36], [0.252, 3.112, 14.958], [4.6, 0.74, 19.626], [0.165, 5.498, 14.547]]}, "structure_after_r2SCAN": {"cell_angstrom": [10.5, 10.5, 30.0], "elements": "Si O O O O O O O O O Si O Si O O Si Si Si O O O O Si O O O O O Si O O Si O O O Si Si O O O O O O O O Si O Si O O Si Si Si O Si Si Si Si O O Si O O Si O O O Si O O Si O O O Hf Hf Hf O O Hf Hf O O O O Hf O O O Hf O O Hf O O O Hf O O Hf Hf Hf O Hf O O O O Hf O Hf O O O Hf Hf O O O O Hf O Hf O Hf O O O O Hf O O O O O O O Hf O O O O Hf Hf O C O Sr Sr O C C Sr O O O O O C O O O O Sr", "tags": "10111111100010110000100100100100111111000100100010111111100011001100011121121111111122221112121212122121122122222111212221212212122211211121122211111111111111111111", "positions_angstrom": [[6.746, 4.244, 11.837], [1.604, 3.578, 8.783], [9.003, 1.72, 9.627], [0.296, 3.105, 10.926], [7.99, 5.265, 11.906], [8.164, 9.699, 9.992], [7.158, 0.104, 12.24], [5.968, 4.563, 10.399], [5.578, 9.281, 10.61], [5.848, 6.997, 9.146], [1.526, 3.075, 7.25], [8.261, 9.441, 5.519], [8.075, 1.373, 12.721], [1.726, 1.472, 7.185], [9.932, 6.915, 12.089], [0.541, 8.141, 11.954], [8.939, 3.014, 6.165], [4.393, 4.19, 7.192], [9.164, 0.213, 7.642], [5.529, 4.785, 6.134], [4.209, 0.936, 10.936], [5.599, 0.946, 6.347], [9.341, 0.075, 6.024], [0.102, 9.318, 12.896], [7.541, 5.536, 7.703], [2.897, 3.779, 6.586], [4.157, 2.605, 13.128], [0.413, 10.182, 5.762], [8.28, 0.438, 8.962], [1.959, 7.384, 12.341], [4.138, 5.215, 8.425], [7.196, 8.347, 6.151], [1.623, 5.334, 10.808], [7.529, 8.007, 11.905], [0.852, 0.598, 10.005], [10.261, 1.624, 10.62], [1.423, 9.607, 9.62], [4.28, 5.546, 17.005], [1.435, 9.415, 8.002], [3.192, 10.084, 6.114], [8.231, 4.339, 5.462], [9.581, 1.209, 12.022], [5.116, 2.912, 7.888], [6.744, 0.899, 8.677], [8.459, 6.758, 9.83], [7.1, 5.345, 6.144], [7.702, 2.66, 7.189], [7.386, 6.855, 8.647], [2.913, 9.371, 10.195], [7.171, 6.848, 5.463], [1.629, 3.794, 10.352], [4.99, 5.72, 9.729], [3.275, 1.847, 11.954], [7.334, 2.744, 12.168], [4.333, 10.11, 9.989], [8.47, 6.721, 11.446], [7.072, 9.405, 11.169], [1.708, 10.411, 6.746], [7.702, 8.119, 7.68], [9.097, 1.572, 5.373], [4.309, 4.153, 13.566], [5.701, 4.691, 12.976], [4.488, 10.1, 8.343], [6.295, 1.896, 7.486], [0.534, 8.492, 10.354], [2.004, 1.186, 12.646], [5.653, 8.899, 6.169], [4.717, 10.113, 6.734], [10.487, 3.394, 6.676], [2.934, 3.097, 10.951], [2.706, 6.072, 11.768], [4.029, 6.33, 10.878], [4.612, 5.482, 24.413], [1.235, 7.091, 18.582], [8.203, 6.225, 16.557], [6.051, 8.985, 22.886], [0.356, 1.019, 13.983], [6.208, 5.297, 15.894], [0.93, 5.481, 20.724], [7.295, 0.462, 20.277], [2.224, 7.11, 20.25], [3.888, 7.73, 14.726], [6.327, 2.108, 20.822], [9.063, 7.461, 19.001], [2.17, 5.484, 24.362], [0.8, 1.984, 22.881], [9.862, 8.984, 24.413], [4.936, 0.235, 22.595], [3.991, 7.647, 19.481], [4.997, 5.613, 19.017], [0.598, -0.174, 15.409], [10.185, 7.234, 22.598], [5.291, 8.925, 18.596], [4.937, 7.233, 22.6], [1.14, 8.867, 20.75], [10.186, 3.735, 22.597], [8.883, 9.252, 18.17], [2.17, 1.984, 24.354], [8.36, 8.264, 16.531], [8.716, 3.732, 23.99], [6.053, 1.984, 22.891], [7.477, 3.69, 19.954], [9.862, 5.483, 24.413], [7.579, 7.054, 20.353], [6.442, 7.106, 18.523], [4.936, 3.733, 22.599], [2.212, 0.232, 22.399], [0.826, 1.996, 20.762], [0.801, 5.485, 22.887], [2.17, 8.988, 24.36], [3.464, 3.731, 23.987], [7.421, 1.986, 24.369], [7.464, 3.729, 22.406], [8.519, 4.593, 17.982], [1.984, 3.636, 20.222], [10.238, 5.6, 18.823], [7.464, 0.239, 22.406], [0.816, 3.858, 18.638], [7.463, 7.234, 22.405], [4.611, 8.983, 24.41], [3.464, 0.232, 23.984], [8.447, 2.003, 19.414], [6.05, 5.482, 22.889], [6.164, 5.612, 20.73], [3.465, 7.232, 23.988], [7.421, 8.987, 24.36], [6.456, 8.938, 20.672], [2.214, 3.735, 22.4], [7.082, -0.391, 18.357], [8.715, 7.233, 23.989], [9.864, 1.982, 24.41], [10.185, 0.233, 22.595], [5.894, 8.904, 14.697], [9.074, 9.932, 20.192], [4.611, 1.981, 24.413], [3.311, 5.164, 19.946], [10.516, -0.097, 18.136], [0.499, 0.126, 20.112], [7.421, 5.485, 24.362], [3.434, 2.158, 19.723], [8.726, 5.348, 20.368], [2.213, 7.233, 22.404], [0.801, 8.984, 22.885], [8.716, 0.233, 23.989], [10.189, 5.924, 16.729], [6.043, 1.973, 16.694], [2.433, 0.272, 19.07], [1.96, 9.094, 17.023], [8.594, 8.819, 14.294], [7.196, 2.125, 16.512], [4.991, 5.104, 16.064], [4.876, 8.348, 14.828], [9.78, 2.465, 17.259], [8.587, 1.037, 14.191], [3.071, 5.106, 13.042], [4.309, 4.318, 15.187], [5.958, 3.962, 18.707], [8.549, 6.259, 14.672], [3.503, 0.919, 19.428], [4.366, 9.052, 16.972], [4.897, 1.799, 16.807], [0.28, 2.771, 14.825], [4.616, 0.284, 19.442], [0.178, 5.146, 14.528]]}, "run_times": ["melt and quench of 2 cells with the learned potential PET-MAD, 64 runs (164 atoms): 3,120 to 6,365 s each on 4 vCPUs (AMD EPYC, Intel Xeon).", "r²SCAN relaxation, 126 runs (164 atoms): 110 to 1,113 s each on 16 vCPUs (AMD EPYC, Intel Xeon).", "HSE06 single point, 4 runs (164 atoms): 417 to 576 s each on 16 vCPUs (AMD EPYC)."]}